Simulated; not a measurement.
{"formula": "RhVO4", "space_group": "Cmcm", "property": "electronic permittivity and Born charges", "method": {"name": "HSE06 perturbation theory, with the ions held, on the structure from r²SCAN", "program": "dft", "known_error": "In our tests of HSE06 on 19 crystals without moments, the electronic permittivity was typically 2% from the measured one, and at worst 35% too low."}, "notes": ["The indices and the reflectance, at normal incidence, hold well below the gap and above the vibrations, and the polarisability is by Clausius and Mossotti's relation. A single permittivity is a mean over directions, and the single index and the reflectance follow from the mean electronic permittivity. The principal indices are listed lowest first, and the birefringence is their spread.", "Tensors have x along a and y in the plane of a and b, and a Born tensor is that of the atom at its site's listed position, with a row for each direction of the field. An element's sites are numbered in the structure's order.", "The structure's stability wasn't tested in HSE06."], "caution": "Some of these results are doubtful; see the notes after them.", "structure": {"cell": {"a": 5.555, "b": 8.363, "c": 6.203}, "sites": [["Rh", "4a", 0, 0, 0], ["V", "4c", 0, 0.3536, 0.25], ["O", "8f", 0, 0.2356, 0.0357], ["O", "8g", 0.2344, 0.9778, 0.25]], "relaxed_in": "r²SCAN", "starting_structure": "a calculated one from the Open Quantum Materials Database"}, "values": {"electronic_permittivity": 5.68, "refractive_index": 2.38, "principal_refractive_indices": [2.346, 2.381, 2.422], "birefringence": 0.076, "reflectance_below_the_gap": 0.167, "electronic_polarisability_Å3_per_formula_unit": 10.5, "electronic_permittivity_tensor": [[5.67, 0, 0], [0, 5.86, 0], [0, 0, 5.5]], "born_charges_e": [{"site": "Rh", "mean": 2.65, "tensor": [[2.21, 0, 0], [0, 2.3, -1.26], [0, 0.27, 3.45]]}, {"site": "V", "mean": 4.69, "tensor": [[5.48, 0, 0], [0, 4.81, 0], [0, 0, 3.77]]}, {"site": "O1", "mean": -1.53, "tensor": [[-0.44, 0, 0], [0, -2.17, -1.44], [0, -1.57, -1.98]]}, {"site": "O2", "mean": -2.14, "tensor": [[-3.41, 1.64, 0], [1.81, -1.38, 0], [0, 0, -1.63]]}]}, "ground_state": {"method": "r²SCAN", "program": "dft", "energy_above_hull_meV_per_atom": 0, "magnetic_order": "none"}, "notes_on_the_results": {"notes": ["Where the gap without exact exchange is narrow or closed, as it is here, HSE06's electronic permittivity can be far off.", "The remaining notes are on the crystal's structure and ground state.", "In our tests on compounds of Rh, Ir, Pd, Pt or Au with oxygen or a halogen, so narrow a gap in r²SCAN was typically 45 to 65% narrower than HSE06's, which may itself be too wide."]}, "run_times": {"this_property": ["HSE06 single point (12 atoms, 60 k-points): 11 s on 16 vCPUs (Intel Xeon).", "HSE06 DFPT permittivity and Born charges with their ground state (12 atoms, 60 k-points, further k-points of its own for the field's response): 96 s on 16 vCPUs (Intel Xeon).", "Together these used 29 vCPU-minutes."]}}